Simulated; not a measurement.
{"formula": "Nb3SeI4Br3", "space_group": "P3m1", "property": "Bader charges", "method": {"name": "r²SCAN+rVV10, with Bader's analysis of the density", "program": "our DFT code", "known_error": "In our tests on over 100 crystals, our DFT code's and VASP's mean charges of an element differed by 0.01 e in the median, and by about 0.3 e at most, in perchlorates, where our DFT code's match a calculation with all the electrons."}, "notes": ["A Bader charge is not an oxidation state: in a salt it's usually smaller, and in an alloy it also counts how the atoms share the space.", "Our own script averages the atoms' charges, and gives any maximum of the density on a bond between two like atoms of a non-metal or metalloid to those atoms.", "The values leave out spin–orbit coupling."], "caution": "The crystal's structure or ground state is in some doubt; see the notes after the results.", "structure": {"cell": {"a": 7.47, "c": 6.621}, "sites": [["Nb", "3d", 0.1303, 0.8697, 0], ["Se", "1a", 0, 0, 0.2843], ["I", "1b", "1/3", "2/3", 0.7712], ["I", "3d", 0.5025, 0.4975, 0.2369], ["Br", "3d", 0.8353, 0.1647, 0.7474]], "relaxed_in": "r²SCAN+rVV10", "starting_structure": "a calculated one, made by putting other elements into a structure from the Materials Project or the Crystallography Open Database and relaxing it with the learned potential PET-OMat"}, "values": {"mean_charges_e": {"Nb": 1.39, "Se": -0.72, "I": -0.47, "Br": -0.52}, "mean_basin_volumes_Å3": {"Nb": 14.8, "Se": 28.7, "I": 38.2, "Br": 31.4}}, "ground_state": {"method": "r²SCAN+rVV10", "program": "our DFT code", "energy_above_hull_meV_per_atom": 0, "magnetic_order": "none"}, "notes_on_the_results": {"notes": ["The remaining notes are on the crystal's structure and ground state.", "At its size, the gap in r²SCAN+rVV10 is typically 20 to 40% too narrow, by our tests, and can be under half the real one."]}, "run_times": {"this_property": ["Our DFT code, r²SCAN+rVV10 single point with Bader charges (11 atoms, 150 k-points): 71 s on 4 vCPUs (Intel Xeon)."]}}